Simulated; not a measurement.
{"fragment": "cyclo[CH2CH2CH2CH2CH2CH2CH2CH]", "formula": "C8H15", "face": "Rh(100)", "about": "Part of a network of reactions for the thermal atomic layer deposition of Rh on itself. The slab was cut from the crystal at rev-vdW-DF2's lattice (a = 3.811 Å), and is 7.6 Å thick, with its lowest 60% of atoms held. In rev-vdW-DF2 its surface energy is 14% above that of the lowest face that was tried, (111). In rev-vdW-DF2's tests of this slab with Cl, CO and an adatom, a finer k-mesh than the energies' moved an energy of adsorption by up to 0.01 eV (0.6%), a wider cell (where the site was the same) by 0.007 eV (0.4%), and more held layers by 0.02 eV (1.1%), where the percentages are of those energies' mean size.", "method": "Plane-wave PAW DFT. rev-vdW-DF2 made the structures and vibrations, from starts that learned potentials proposed, and r²SCAN+rVV10, optB88-vdW and RPBE are single points on those structures. optB88-vdW is close kin to rev-vdW-DF2, so their agreement shows little, and RPBE has no dispersion, so it binds large fragments too weakly. A star marks what is adsorbed. Each fragment is alone in its cell on a clean face, where a film that grows is crowded and rough. Energies are electronic, with no zero-point energy unless they say so. The slab is Rh80, with its lowest 48 atoms held, in a cell of 1.16 nm² by 27.5 Å, with a dipole correction. Its k-mesh is 2×2 shifted for structures and 3×3 for energies, which are extrapolated from a Gaussian smearing of 0.2 eV. Each energy had a search for lower electronic states. rev-vdW-DF2's also tested for a magnet, and the other methods have spin only where it found one. Free molecules and solids were relaxed in rev-vdW-DF2 too, in cells and meshes of their own, and each method has one cutoff for them and the slab. Atoms count as bonded within 1.22 times the sum of their covalent radii plus 0.1 Å, and hollows of different stacking aren't told apart. Wavenumbers are with the slab held still, so by the reduced mass the stretch of a bond to one of its atoms is too low, by up to about half where that atom is much the lighter.", "search": "The learned potential PET-MAD relaxed 112 starts, which were made by docking it at random sites. It then tried 96 changes to the lowest. Another learned potential relaxed 144 more starts. DFT relaxed 5 of the proposed structures.", "known_errors": ["Against 9 binding energies of H, O and small molecules on Ru, Rh and Ir, derived from measurements, the mean absolute error was 0.33 eV (29% of the mean size) in rev-vdW-DF2, 0.49 (43%) in r²SCAN+rVV10, 0.33 (29%) in optB88-vdW and 0.29 (25%) in RPBE. In rev-vdW-DF2, all of them were too strong. RPBE's error is mostly that of NH₃ and two alkanes, which it binds too weakly or not at all. In rev-vdW-DF2, 7 differences between them of over 0.2 eV (0.61 on average) were 25% off, and 100% had the right sign. So rev-vdW-DF2 missed our pass mark (0.2 eV and 25%, with differences under 50% off and 85% right in sign). Trends between faces are barely tested. No measured case had a halogen, a precursor or a large ligand, or was on Mo or a compound.", "A random 75 early fragments were searched again, about three times as hard and from another seed. In rev-vdW-DF2 that found a state over 0.1 eV lower (3% of a mean formation energy) in 6 of them, by at most 0.8 eV. The larger ones among them had had about 50 to 65 starts on PET-MAD, where later ones have 112."], "first_starts_that_became_something_else_on_PET-MAD": {"cyclo[CH2CH2CH2CH2CH2CH2CHCH]* + H*": 5}, "formation_energy_eV": {"reaction": "8 CH4(g) → cyclo[CH2CH2CH2CH2CH2CH2CH2CH]* + 8.5 H2(g)", "rev-vdW-DF2": 5.09, "r²SCAN+rVV10": 5.55, "optB88-vdW": 5.03, "RPBE": 7.86, "range": "2.83 eV, 48% of their mean size (0.52 eV without RPBE)", "signs": "agree"}, "in_rev-vdW-DF2": {"bonded": "C to 1 Rh; H to 1 Rh", "bonds_to_the_slab_Å": {"C1–Rh(s)": [2.09], "H2–Rh(s)": [1.91]}, "own_bonds_Å": {"C1–H2": 1.15, "C1–C3": 1.52, "C3–C6": 1.54, "C6–C9": 1.53, "C9–C12": 1.55, "C12–C15": 1.54, "C15–C18": 1.54, "C1–C21": 1.52, "C18–C21": 1.53}, "bader_charge_e": -0.05, "bader_charges_e": {"C1": -0.12, "C3": 0.03, "C6": 0.04, "C9": 0.04, "C12": 0.03, "C15": 0.04, "C18": 0.04, "C21": 0.03}, "work_function_eV": {"clean": 5.37, "with_it": 4.52}, "d_band_centre_of_the_bonded_atoms_when_clean_eV": -1.69, "largest_move_of_a_slab_atom_Å": 0.06, "wavenumbers_cm-1": "22 37 55 75 111 151 174 237 248 282 327 346 398 469 496 563 708 745 774 787 791 829 884 927 940 962 974 1028 1055 1069 1080 1086 1143 1155 1167 1178 1226 1234 1255 1272 1277 1293 1307 1316 1327 1340 1348 1368 1381 1391 1422 1428 1441 1452 2347 2468 2721 2731 2900 2908 2916 2925 2929 2934 2941 2953 2955 2961 2963", "poses_and_their_eV_above_it_on_the_structures_mesh": [["C to 1 Rh; H to 1 Rh", 0.0], ["C to 1 Rh", 0.01], ["C to 1 Rh; H to 1 Rh", 0.04]], "structure_Å": "C1 0.00 0.00 1.96; H2 -1.14 0.11 1.82; C3 0.42 1.23 2.75; H4 1.53 1.25 2.83; H5 0.13 2.15 2.18; C6 -0.18 1.32 4.16; H7 0.23 0.50 4.78; H8 0.21 2.25 4.62; C9 -1.71 1.33 4.26; H10 -2.10 2.14 3.63; H11 -1.95 1.62 5.30; C12 -2.48 0.03 3.95; H13 -2.78 -0.01 2.89; H14 -3.44 0.10 4.50; C15 -1.81 -1.30 4.33; H16 -1.16 -1.17 5.21; H17 -2.59 -2.01 4.65; C18 -1.02 -2.01 3.22; H19 -1.71 -2.18 2.35; H20 -0.73 -3.02 3.57; C21 0.24 -1.33 2.67; H22 0.73 -2.09 1.98; H23 1.00 -1.19 3.46; Rh(s) 0.88 0.03 0.06; Rh(s) -1.83 0.05 0.03"}, "run_times": ["a search for a fragment's poses with the learned potential PET-MAD (103 atoms): 730 s on 16 vCPUs (Intel Xeon).", "relaxations with a learned potential, and not DFT (103 atoms): 11 s on one shared H100.", "rev-vdW-DF2 relaxation of a slab, 6 runs (80 to 103 atoms): 67 to 1,058 s each on 16 vCPUs (AMD EPYC, Intel Xeon).", "rev-vdW-DF2 single point on a slab, with a search for lower electronic states, 3 runs (80 to 103 atoms): 27 to 1,370 s each on 16 vCPUs (AMD EPYC, Intel Xeon).", "r²SCAN+rVV10 single point on a slab, with a search for lower electronic states, 2 runs (80 to 103 atoms): 194 to 602 s each on 16 vCPUs (AMD EPYC, Intel Xeon).", "optB88-vdW single point on a slab, with a search for lower electronic states, 2 runs (80 to 103 atoms): 53 to 80 s each on 16 vCPUs (AMD EPYC).", "RPBE single point on a slab, with a search for lower electronic states, 2 runs (80 to 103 atoms): 59 to 77 s each on 16 vCPUs (AMD EPYC).", "rev-vdW-DF2 force constants of an adsorbate by finite differences in the DFT code, 4 runs (103 atoms): 922 to 1,415 s each on 16 vCPUs (AMD EPYC, Intel Xeon)."]}